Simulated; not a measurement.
{"formula": "VPt9Sn2", "space_group": "P4/mmm", "property": "orbital make-up of the electronic states", "method": {"name": "r²SCAN, with Löwdin's projections of the states", "program": "our DFT code", "known_error": "In our tests on 61 crystals, our DFT code and VASP agreed within 0.05 eV on a centre and 1 point on a share nine times in ten, but another choice of orbitals often changes a share by 10 to 60% of itself, and typically moves a centre by 0.1 eV, or by 0.3 for an early metal's d and 0.7 for a metal's p."}, "notes": ["Our DFT code projects the states on free atoms' orbitals, made orthogonal by Löwdin's method, and our own script averages over energy, so counts and shares are approximate.", "A shell's centre is the mean energy of the middle 80% of its filled states, over all its element's atoms, and its marks are the means around their 10% and 90% points. Its count includes its share of the bonds, so a formally empty shell has one too.", "Energies are from the Fermi level, and states are counted down to −12 eV, or −17 for V 3d, Sn 5s and Sn 5p. A shell may have gaps between its marks, so its centre is a mean and needn't be a level. Weight in a distant band can pull a mark far out, and the centre too.", "Densities of states are of both spins, and are converged to about 5%, except beside narrow peaks and in dips. Those at the Fermi level are averaged over about 0.1 eV, so beside a steep edge they take in its tail.", "The rest of the states lies in shells that aren't named, such as most elements' outer s, or in no orbital, as between the atoms. Most metals' empty p shells aren't projected on, so their neighbours' counts and shares take in part of that weight.", "These states are calculated without spin–orbit coupling, which would split Pt 5d and Sn 5p.", "The remaining notes are on the crystal's structure and ground state.", "r²SCAN can give a metal moments that are too large, or that the real one lacks, and can choose the wrong order."], "caution": "The crystal's structure or ground state is in some doubt; see the notes after the results.", "structure": {"cell": {"a": 3.977, "c": 11.999}, "sites": [["V", "1a", 0, 0, 0], ["Pt", "1c", 0.5, 0.5, 0], ["Pt", "2e", 0, 0.5, 0.5], ["Pt", "2h", 0.5, 0.5, 0.3296], ["Pt", "4i", 0, 0.5, 0.157], ["Sn", "2g", 0, 0, 0.3294]], "relaxed_in": "r²SCAN", "starting_structure": "a calculated one, made by putting other elements into a structure from the Materials Project or the Crystallography Open Database and relaxing it with the learned potential PET-OMat"}, "values": {"filled_shells": {"V 3d": {"electrons_per_atom": 3.7, "centre_eV": -2.49, "lower_mark_eV": -5.7, "upper_mark_eV": -0.5}, "Pt 5d": {"electrons_per_atom": 9.0, "centre_eV": -3.67, "lower_mark_eV": -6.1, "upper_mark_eV": -1.3}, "Sn 5s": {"electrons_per_atom": 1.4, "centre_eV": -8.42, "lower_mark_eV": -11.0, "upper_mark_eV": -1.5}, "Sn 5p": {"electrons_per_atom": 2.5, "centre_eV": -5.51, "lower_mark_eV": -8.0, "upper_mark_eV": -2.1}}, "states_at_the_fermi_level_per_eV_per_atom": 0.43, "mean_states_per_eV_per_atom_in_ranges_from_the_fermi_level": {"−1.5 to 0 eV": 0.66, "−0.3 to 0 eV": 0.48, "0 to 0.3 eV": 0.44, "0 to 1.5 eV": 0.63}, "shares_at_the_fermi_level_percent": {"Pt 5d": 80, "V 3d": 13, "Sn 5p": 4, "the rest": 2}, "states_at_the_fermi_level_per_eV_per_atom_of_its_element": {"V 3d": 0.68, "Pt 5d": 0.46, "Sn 5s": 0.006, "Sn 5p": 0.11}}, "ground_state": {"method": "r²SCAN", "program": "our DFT code", "energy_above_hull_meV_per_atom": 4, "magnetic_order": "ferromagnetic", "kind_of_order_is_decided_in_this_method": false}, "notes_on_the_results": {"notes": ["Within 1.5 eV of the Fermi level the density of states, per eV and atom and averaged over about 0.1 eV, is highest (1.22) at the lower end of that range. Within 1.5 eV of the Fermi level it is lowest (0.43) at +0.20 eV.", "The remaining notes are on the crystal's structure and ground state.", "The magnetic order is undecided, since the lowest states are too close to rank with confidence."]}, "run_times": {"this_property": ["Our DFT code, r²SCAN single point with density of states (12 atoms, 243 k-points, 1,734-point k-mesh for the density of states, spin-polarised): 52 s on 16 vCPUs (AMD EPYC)."]}}